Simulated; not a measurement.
{"formula": "YbCo2Ge2", "space_group": "I4/mmm", "property": "relaxed structure and formation energy", "method": {"name": "r²SCAN", "program": "our DFT code", "known_error": "On magnetic metals in our tests, it missed measured formation enthalpies by 0.08 eV per atom and volumes by 2% on average."}, "notes": ["A learned potential took the relaxation's first steps, and DFT finished it. No distortion of lower symmetry was looked for, except any that an order of spins or orbitals brings, so the crystal may be unstable against one.", "The hull is built from a list of measured and predicted phases of these elements, in the same method. Most of those were relaxed by a learned potential and then loosely by DFT, which in a few left the potential's cell as it was.", "In our tests the cohesive energies of 22 transition metals missed by 0.4 eV per atom on average, and a compound carries its elements' errors in proportion.", "The states at the Fermi level are averaged over about 0.1 eV.", "The formation energy is relative to fcc Yb, ferromagnetic fcc Co (lower in r²SCAN than its usual form) and diamond Ge.", "Our list of phases has no other structure of this formula, so none was compared.", "r²SCAN binds trivalent Yb too weakly, by about 0.6 eV for each Yb atom beyond its usual error, and divalent YbCl₂ by 0.4, in our tests against measurement. It also puts Yb's filled 4f levels too high, which narrows the gap of a compound of divalent Yb or closes it. r²SCAN puts the magnetic metals Cr, Fe and Co too low in energy beside many of their compounds, so one that has been made can seem unstable, most of all where that element is among its competing phases. In our tests, the formation energies of CoSb, Co₂P, Zr₂Co, HfCo₂, FeGe, FeSi and Cr₃Si lay about 0.1 to 0.2 eV per atom above measured ones, but those of Pt's alloys with Cr or Fe (CrPt₃, FePt, FePt₃ and Fe₃Pt) lay about as far below."], "caution": "Some of these results are doubtful; see the notes after them.", "values": {"formation_energy_eV_per_atom": -0.473, "energy_above_hull_meV_per_atom": 0, "cohesive_energy_eV_per_atom": 4.32, "band_gap_eV": 0.0, "states_at_fermi_level_per_eV_per_atom": 0.62, "unenhanced_sommerfeld_coefficient_mJ_per_K2_per_mol_of_atoms": 1.47, "density_g_per_cm3": 9.32, "volume_Å3_per_atom": 15.54, "magnetic_order": "ferrimagnetic", "kind_of_order_is_decided_in_this_method": false, "net_moment_μB_per_formula_unit": 0.06, "formation_energy_with_spin_orbit_eV_per_atom": -0.484, "band_gap_with_spin_orbit_eV": 0.0, "states_at_fermi_level_with_spin_orbit_per_eV_per_atom": 1.32, "dimensions_of_bonding": 3, "is_polar": false, "nearest_neighbours_Å": {"Co–Ge": 2.31, "Yb–Ge": 3.06}, "neighbours": {"Yb": "8 Ge at 3.06 Å and 8 Co at 3.20 Å", "Co": "4 Ge at 2.31 Å, 4 Co at 2.77 Å and 4 Yb at 3.20 Å", "Ge": "4 Co at 2.31 Å, 1 Ge at 2.61 Å and 4 Yb at 3.06 Å"}, "shortest_distances_of_other_pairs_Å": {"Yb–Yb": 3.92}, "lowest_mixture_of_other_formulas": [{"formula": "Yb2Co3Ge5", "space_group": "C2/c", "share_of_atoms": 0.571, "formation_energy_eV_per_atom": -0.449, "structure_is_by_analogy": true}, {"formula": "Yb3Co4Ge4", "space_group": "I-43m", "share_of_atoms": 0.314, "formation_energy_eV_per_atom": -0.503, "structure_is_from": "OQMD"}, {"formula": "Co", "share_of_atoms": 0.114}], "energy_above_that_mixture_meV_per_atom": -58}, "structure": {"cell": {"a": 3.917, "c": 10.126}, "sites": [["Yb", "2a", 0, 0, 0], ["Co", "4d", 0, 0.5, 0.25], ["Ge", "4e", 0, 0, 0.371]], "relaxed_in": "r²SCAN", "before_relaxation": {"source": "a calculated one from the Materials Project", "space_group": "I4/mmm", "cell": {"a": 3.952, "c": 10.264}, "sites": [["Yb", "2a", 0, 0, 0], ["Co", "4d", 0, 0.5, 0.25], ["Ge", "4e", 0, 0, 0.3706]]}}, "notes_on_the_results": {"notes": ["The values with spin–orbit coupling rest on a further run, with no atom moved and the spins started along c. All the others leave it out. In our tests on six compounds, our DFT code and VASP differed by 0.01 eV per atom on average in the coupling's effect on the formation energy. The coupling's change in the states at the Fermi level is so large that it may come from a sharp peak in the density of states, and is then unreliable.", "The relaxed crystal is itself among the listed phases, one from the Materials Project, and the Materials Project or the COD lists a sample in its space group.", "The magnetic order is undecided, since the lowest states are too close to rank with confidence. DFT often gives a metal weak moments that the real one lacks, so this one's may not be real."]}, "run_times": {"relaxation_and_ground_state": ["Our DFT code, r²SCAN single point, 17 runs: from 8 s (5 atoms, 400 k-points, light settings) to 5.5 min (5 atoms, 1,125 k-points, spin-polarised) on 4 vCPUs (AMD EPYC), summing to 30 min.", "Our DFT code, r²SCAN single point, 4 runs (spin-polarised): from 45 s (10 atoms, 288 k-points, light settings) to 2.1 min (5 atoms, 1,200 k-points) on 16 vCPUs (AMD EPYC), summing to 4.7 min.", "Our DFT code, r²SCAN relaxation, 4 runs (5 atoms, 512 k-points, spin-polarised): from 2.7 min to 4.2 min (both of those: 4 steps) on 4 vCPUs (AMD EPYC), summing to 13 min.", "Our DFT code, r²SCAN relaxation (10 atoms, 600 k-points, spin-polarised, 4 steps): 4.5 min on 16 vCPUs (AMD EPYC).", "Our DFT code, r²SCAN single point, with its SCF unconverged (5 atoms, 1,200 k-points, spin-polarised): 2.3 min on 4 vCPUs (AMD EPYC).", "Our DFT code, r²SCAN single point with band energies (10 atoms, 600 k-points, bands at 149 k-points, spin-polarised): 80 s on 16 vCPUs (AMD EPYC).", "Our DFT code, r²SCAN single point with density of states (10 atoms, 128 k-points, 1,024-point k-mesh for the density of states, spin-polarised): 72 s on 16 vCPUs (AMD EPYC).", "Our DFT code, r²SCAN+SOC single point with density of states (10 atoms, 128 k-points, 1,024-point k-mesh for the density of states): 7.2 min on 16 vCPUs (AMD EPYC).", "Together these used 8.1 vCPU-hours."]}}